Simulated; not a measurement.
{"formula": "Ba2PtAu3Sb4", "space_group": "P-4m2", "property": "Bader charges", "method": {"name": "r²SCAN+rVV10, with Bader's analysis of the density", "program": "our DFT code", "known_error": "In our tests on over 100 crystals, our DFT code's and VASP's mean charges of an element differed by 0.01 e in the median, and by about 0.3 e at most, in perchlorates, where our DFT code's match a calculation with all the electrons."}, "notes": ["Sites are numbered by element in the order of the structure's list, and are given only where an element's atoms differ by 0.05 e or more.", "A Bader charge is not an oxidation state: in a salt it's usually smaller, and in an alloy it also counts how the atoms share the space.", "Our own script averages the atoms' charges, and gives any maximum of the density on a bond between two like atoms of a non-metal or metalloid to those atoms.", "Electrons between the atoms, as in an electride, count as an atom's unless the density has a maximum there.", "The values leave out spin–orbit coupling."], "values": {"mean_charges_e": {"Ba": 1.33, "Pt": -0.9, "Au": -0.77, "Sb": 0.14}, "charges_of_unlike_sites_e": {"Au1": -0.67, "Au2": -0.83, "Sb1": 0.07, "Sb2": 0.09, "Sb3": 0.2}, "mean_basin_volumes_Å3": {"Ba": 26.4, "Pt": 25.7, "Au": 25.9, "Sb": 25.4}}, "structure": {"cell": {"a": 4.88, "c": 10.836}, "sites": [["Ba", "2g", 0, 0.5, 0.24], ["Pt", "1a", 0, 0, 0], ["Au", "1b", 0.5, 0.5, 0], ["Au", "2g", 0, 0.5, 0.6317], ["Sb", "1c", 0.5, 0.5, 0.5], ["Sb", "1d", 0, 0, 0.5], ["Sb", "2g", 0, 0.5, 0.8817]], "relaxed_in": "r²SCAN+rVV10", "starting_structure": "a calculated one from the Alexandria database"}, "ground_state": {"method": "r²SCAN+rVV10", "program": "our DFT code", "energy_above_hull_meV_per_atom": 110, "magnetic_order": "none"}, "run_times": {"this_property": ["Our DFT code, r²SCAN+rVV10 single point with Bader charges (10 atoms, 384 k-points): 68 s on 4 vCPUs (Intel Xeon)."]}}